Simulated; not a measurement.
{"formula": "LiYb2InGe2", "space_group": "Pnma", "property": "orbital make-up of the electronic states", "method": {"name": "r²SCAN, with Löwdin's projections of the states", "program": "our DFT code", "known_error": "In our tests on 61 crystals, our DFT code and VASP agreed within 0.05 eV on a centre and 1 point on a share nine times in ten, but another choice of orbitals often changes a share by 10 to 60% of itself, and typically moves a centre by 0.1 eV, or by 0.3 for an early metal's d and 0.7 for a metal's p."}, "notes": ["Our DFT code projects the states on free atoms' orbitals, made orthogonal by Löwdin's method, and our own script averages over energy, so counts and shares are approximate.", "A shell's centre is the mean energy of the middle 80% of its filled states, over all its element's atoms, and its marks are the means around their 10% and 90% points. Its count includes its share of the bonds, so a formally empty shell has one too.", "Energies are from the Fermi level, and states are counted down to −12 eV, or −17 for Yb 5d, In 5s, In 5p, Ge 4s and Ge 4p. A shell may have gaps between its marks, so its centre is a mean and needn't be a level. Weight in a distant band can pull a mark far out, and the centre too.", "Densities of states are of both spins, and are converged to about 5%, except beside narrow peaks and in dips. Those at the Fermi level are averaged over about 0.1 eV, so beside a steep edge they take in its tail.", "The rest of the states lies in shells that aren't named, such as most elements' outer s, or in no orbital, as between the atoms. Most metals' empty p shells aren't projected on, so their neighbours' counts and shares take in part of that weight.", "The d shell of Yb is wide enough to take in part of the neighbours' states, so its weight in the filled states and at the Fermi level can be too high.", "These states are calculated without spin–orbit coupling, which would split In 5p and Yb 4f.", "The remaining notes are on the crystal's structure and ground state.", "r²SCAN binds trivalent Yb too weakly, by about 0.6 eV for each Yb atom beyond its usual error, and divalent YbCl₂ by 0.4, in our tests against measurement. It also puts Yb's filled 4f levels too high, which narrows the gap of a compound of divalent Yb or closes it."], "caution": "The crystal's structure or ground state is in some doubt; see the notes after the results.", "structure": {"cell": {"a": 7.147, "b": 4.357, "c": 16.615}, "sites": [["Li", "4c", 0.008, 0.25, 0.0668], ["Yb", "4c", 0.0193, 0.25, 0.7808], ["Yb", "4c", 0.156, 0.25, 0.5629], ["In", "4c", 0.1509, 0.25, 0.3489], ["Ge", "4c", 0.2303, 0.25, 0.9386], ["Ge", "4c", 0.2656, 0.25, 0.1856]], "relaxed_in": "r²SCAN", "starting_structure": "a calculated one from the Materials Project"}, "values": {"filled_shells": {"Yb 5d": {"electrons_per_atom": 1.8, "centre_eV": -3.88, "lower_mark_eV": -9.2, "upper_mark_eV": -1.0}, "Yb 4f": {"electrons_per_atom": 13.8, "centre_eV": -0.33, "lower_mark_eV": -0.4, "upper_mark_eV": -0.3}, "In 5s": {"electrons_per_atom": 0.9, "centre_eV": -6.81, "lower_mark_eV": -10.1, "upper_mark_eV": -3.7}, "In 5p": {"electrons_per_atom": 1.9, "centre_eV": -4.02, "lower_mark_eV": -9.1, "upper_mark_eV": -1.5}, "Ge 4s": {"electrons_per_atom": 1.3, "centre_eV": -8.8, "lower_mark_eV": -10.1, "upper_mark_eV": -4.7}, "Ge 4p": {"electrons_per_atom": 3.1, "centre_eV": -2.65, "lower_mark_eV": -5.1, "upper_mark_eV": -1.4}}, "states_at_the_fermi_level_per_eV_per_atom": 0.16, "mean_states_per_eV_per_atom_in_ranges_from_the_fermi_level": {"−1.5 to 0 eV": 3.21, "−0.3 to 0 eV": null, "0 to 0.3 eV": 0.18, "0 to 1.5 eV": 0.52}, "shares_at_the_fermi_level_percent": {"Yb 4f": 60, "Yb 5d": 19, "Ge 4p": 12, "In 5p": 3, "In 5s": 1, "Ge 4s": 1, "the rest": 3}, "states_at_the_fermi_level_per_eV_per_atom_of_its_element": {"Yb 5d": 0.094, "Yb 4f": 0.3, "In 5s": 0.011, "In 5p": 0.034, "Ge 4s": 0.005, "Ge 4p": 0.06}}, "ground_state": {"method": "r²SCAN", "program": "our DFT code", "energy_above_hull_meV_per_atom": 0, "magnetic_order": "none"}, "notes_on_the_results": {"notes": ["No value is given for the mean density of states from −0.3 to 0 eV, since the k-mesh may be too coarse for it.", "Within 1.5 eV of the Fermi level the density of states, per eV and atom and averaged over about 0.1 eV, is highest (20.66) at −0.35 eV. It stays above half of that from −0.42 to −0.23 eV. Unaveraged, it is under 0.002, as in a gap or a very light band, from about −0.83 to −0.58 eV.", "The remaining notes are on the crystal's structure and ground state.", "The ground state's bands, in r²SCAN, touch or overlap only slightly, and that functional can close a real gap."]}, "run_times": {"this_property": ["Our DFT code, r²SCAN single point with density of states (24 atoms, 120 k-points, 540-point k-mesh for the density of states): 4.1 min on 16 vCPUs (Intel Xeon)."]}}